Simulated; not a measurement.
{"formula": "K4ZnBi2", "space_group": "C222_1", "property": "relaxed structure and formation energy", "method": {"name": "r²SCAN+rVV10", "program": "dft", "known_error": "On compounds with a large volume per atom in our tests, it missed measured formation enthalpies by 0.06 eV per atom and volumes by 1.7% on average. Its competing phases and elements may have used one too. Put on one zero, their energies agreed within 0.13 meV per atom in nine of ten, but about one magnetic run in fifty ended in another state."}, "notes": ["A learned potential took the relaxation's first steps, and DFT finished it. No distortion of lower symmetry was looked for, except any that an order of spins or orbitals brings, so the crystal may be unstable against one.", "The values with spin–orbit coupling rest on a further run, with no atom moved. All the others leave it out.", "The hull is built from a list of measured and predicted phases of these elements, in the same method. Most of those were relaxed by a learned potential and then loosely by DFT, which in a few left the potential's cell as it was.", "Without spin–orbit coupling, which lowers free atoms of Tl, Pb, Bi and Po, the cohesive energy is too high.", "A label such as K1 counts that element's sites, in the structure's order.", "The formation energy is relative to bcc K, hcp Zn and rhombohedral Bi.", "Its two gaps alone don't show whether spin–orbit coupling has inverted the bands.", "Without spin–orbit coupling, the gap in r²SCAN+rVV10 of a compound of Pb, Bi or Po can be far wider than the real one, as it is in PbTe and Bi₂Te₃.", "With spin–orbit coupling a gap in r²SCAN+rVV10 is usually too narrow, unless the bands are inverted, so it needn't be nearer the real one than the gap without."], "structure": {"cell": {"a": 6.237, "b": 10.455, "c": 17.098}, "sites": [["K", "4a", 0.1148, 0, 0], ["K", "4b", 0, -0.0011, 0.25], ["K", "8c", 0.1035, 0.3352, 0.8954], ["Zn", "4b", 0, 0.3353, 0.25], ["Bi", "8c", 0.1127, 0.326, 0.107]], "relaxed_in": "r²SCAN+rVV10", "before_relaxation": {"source": "a measured one from the Crystallography Open Database", "space_group": "C222_1", "cell": {"a": 6.176, "b": 10.596, "c": 17.466}, "sites": [["K", "4a", 0.062, 0, 0], ["K", "4b", 0, 0.0083, 0.25], ["K", "8c", 0.0583, 0.3378, 0.895], ["Zn", "4b", 0, 0.3359, 0.25], ["Bi", "8c", 0.0653, 0.3303, 0.1057]]}}, "values": {"formation_energy_eV_per_atom": -0.469, "energy_above_hull_meV_per_atom": 0, "cohesive_energy_eV_per_atom": 1.96, "band_gap_eV": 0.89, "gap_is_direct": true, "least_direct_gap_eV": 0.89, "density_g_per_cm3": 3.81, "volume_Å3_per_atom": 39.82, "magnetic_order": "none", "formation_energy_with_spin_orbit_eV_per_atom": -0.46, "band_gap_with_spin_orbit_eV": 0.53, "least_direct_gap_with_spin_orbit_eV": 0.53, "dimensions_of_bonding": 3, "is_polar": false, "nearest_neighbours_Å": {"Zn–Bi": 2.55, "K–Bi": 3.49, "K–Zn": 3.52}, "neighbours": {"K1": "6 Bi (2 at 3.87, 2 at 4.04 and 2 at 4.06 Å) and 8 K (4 at 3.93, 2 at 4.04 and 2 at 4.33 Å)", "K2": "3 Zn (1 at 3.52 and 2 at 3.56 Å), 4 Bi (2 at 3.88 and 2 at 4.26 Å) and 6 K (2 at 3.91, 2 at 4.33 and 2 at 4.34 Å) [2 more Bi at 4.88 Å]", "K3": "4 Bi at 3.49 to 3.62 Å, 5 K at 3.91 to 4.34 Å and 2 Zn at 3.93 and 4.30 Å", "Zn": "2 Bi at 2.55 Å (176° apart) and 5 K (1 at 3.52, 2 at 3.56 and 2 at 3.93 Å)", "Bi": "1 Zn at 2.55 Å and 8 K at 3.49 to 4.06 Å [1 more K at 4.26 Å]"}, "lowest_mixture_of_other_formulas": [{"formula": "K3Bi", "space_group": "P6_3/mmc", "share_of_atoms": 0.571, "formation_energy_eV_per_atom": -0.507, "structure_is_from": "the Materials Project"}, {"formula": "KZnBi", "space_group": "P6_3/mmc", "share_of_atoms": 0.429, "formation_energy_eV_per_atom": -0.362, "structure_is_by_analogy": true}], "energy_above_that_mixture_meV_per_atom": -25}, "measured": ["Measured at an unlisted temperature: a = 6.176 Å, b = 10.596 Å and c = 17.466 Å (Qin et al., Dalton Transactions, 2014; COD 7029492). The relaxed volume is 2.5% smaller. In the measured cell, the relaxed fractional coordinates put the farthest atom 0.33 Å from its measured place.", "Measured: volume 40.82 Å³/atom (293 K, diffraction)."], "notes_on_the_results": {"notes": ["Another structure of this formula, one built by analogy with a form of K₄ZnAs₂, in space group R-3m, lies 12 meV per atom above the crystal.", "No moments survive from a start with parallel spins.", "The band gap is direct, at Γ. The valence bands are as high at the zone-boundary point k = (0.5, 0.5, 0), to within 0.01 eV. Here k is in the reciprocal axes of the conventional cell."]}, "run_times": {"relaxation_and_ground_state": ["r²SCAN+rVV10 single point, 2 runs (14 atoms, 24 k-points): 21 s and 39 s (spin-polarised) on 4 vCPUs (AMD EPYC).", "r²SCAN+rVV10 single point (14 atoms, 96 k-points): 14 s on 16 vCPUs (AMD EPYC).", "r²SCAN+rVV10 relaxation, 2 runs (14 atoms): 17 s (72 k-points, 2 steps) and 24 s (30 k-points, 7 steps) on 16 vCPUs (AMD EPYC).", "r²SCAN+rVV10 single point with band energies, 2 runs (14 atoms, 42 k-points): 12 s (bands at 25 k-points) and 24 s (bands at 70 k-points) on 16 vCPUs (AMD EPYC).", "r²SCAN+rVV10+SOC single point with band energies, 2 runs (14 atoms, 24 k-points): 33 s (with a search for the band edges over many further k-points) and 52 s (bands at 9 k-points) on 16 vCPUs.", "Together these used 51 vCPU-minutes."]}}